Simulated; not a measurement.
{"formula": "Sc2Ti3Co2", "space_group": "C2/m", "property": "Bader charges", "method": {"name": "r²SCAN, with Bader's analysis of the density", "program": "our DFT code", "known_error": "In our tests on over 100 crystals, our DFT code's and VASP's mean charges of an element differed by 0.01 e in the median, and by about 0.3 e at most, in perchlorates, where our DFT code's match a calculation with all the electrons."}, "notes": ["Sites are numbered by element in the order of the structure's list, and are given only where an element's atoms differ by 0.05 e or more.", "A Bader charge is not an oxidation state: in a salt it's usually smaller, and in an alloy it also counts how the atoms share the space.", "Our own script averages the atoms' charges, and gives any maximum of the density on a bond between two like atoms of a non-metal or metalloid to those atoms.", "Electrons between the atoms, as in an electride, count as an atom's unless the density has a maximum there.", "The remaining notes are on the crystal's structure and ground state.", "r²SCAN puts the magnetic metals Cr, Fe and Co too low in energy beside many of their compounds, so one that has been made can seem unstable, most of all where that element is among its competing phases.", "r²SCAN can give a metal moments that are too large, or that the real one lacks, and can choose the wrong order."], "structure": {"cell": {"a": 10.793, "b": 3.108, "c": 7.82, "beta": 115.63}, "sites": [["Sc", "4i", 0.3514, 0, 0.1956], ["Ti", "2a", 0, 0, 0], ["Ti", "4i", 0.1197, 0, 0.4404], ["Co", "4i", 0.3356, 0, 0.7597]], "relaxed_in": "r²SCAN", "starting_structure": "a calculated one from the Alexandria database"}, "values": {"mean_charges_e": {"Sc": 1.26, "Ti": 0.64, "Co": -2.21}, "charges_of_unlike_sites_e": {"Ti1": 0.71, "Ti2": 0.6}, "mean_basin_volumes_Å3": {"Sc": 12.9, "Ti": 15.3, "Co": 23.2}}, "ground_state": {"method": "r²SCAN", "program": "our DFT code", "energy_above_hull_meV_per_atom": 100, "magnetic_order": "antiferromagnetic"}, "run_times": {"this_property": ["Our DFT code, r²SCAN single point with Bader charges, 2 runs (14 atoms, 480 k-points, spin-polarised): 73 s to 3.0 min each on 16 vCPUs (AMD EPYC)."]}}